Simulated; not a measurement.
{"formula": "Ag2MnAuCl8", "space_group": "P-1", "property": "electric field gradients and quadrupole couplings", "method": {"name": "r²SCAN+U (U = 1.7 eV on Mn)", "program": "dft", "known_error": "These runs use the DFT code's usual PAW data, as the ground state did."}, "notes": ["The gradients are for atoms at rest. Vzz is the tensor's principal value of largest size. A coupling is the size of eQVzz/h, for the isotope's tabulated quadrupole moment Q (Stone, IAEA, INDC(NDS)-0833, 2021). A site's number counts its element's sites in the structure's order.", "Spin–orbit coupling is left out, which can move the gradients at and beside Au. In our tests it moved some heavy elements' by next to nothing, and Bi's in Bi₂Se₃ by over half.", "The gradients are those of the magnetic state, whose order, uneven filling of the orbitals or slight distortion can give a site a gradient or an asymmetry that the structure's symmetry forbids. Where it makes a site's atoms differ, the largest is given. An NQR line leaves out the hyperfine field of that order, which would split it.", "The remaining notes are on the crystal's structure and ground state.", "In our tests on five chlorides and bromides, the gap in r²SCAN with a U was up to 1.5 eV too narrow.", "r²SCAN+U can choose the wrong magnetic order, or give one to a crystal that really has none."], "caution": "The crystal's structure or ground state is in some doubt; see the notes after the results.", "structure": {"cell": {"a": 5.926, "b": 6.044, "c": 8.146, "alpha": 84.17, "beta": 83.59, "gamma": 84.32}, "sites": [["Ag", "2i", 0.4756, 0.5329, 0.7546], ["Mn", "1a", 0, 0, 0], ["Au", "1b", 0, 0, 0.5], ["Cl", "2i", 0.1922, 0.1658, 0.2615], ["Cl", "2i", 0.2516, 0.1574, 0.7995], ["Cl", "2i", 0.2468, 0.6778, 0.0199], ["Cl", "2i", 0.2623, 0.6846, 0.4902]], "relaxed_in": "r²SCAN+U (U = 1.7 eV on Mn)", "starting_structure": "a calculated one from the Alexandria database"}, "values": {"sites": {"Ag": {"Vzz_1e21_V_per_m2": 1.28, "asymmetry": 0.34}, "Mn": {"Vzz_1e21_V_per_m2": 3.91, "asymmetry": 0.49, "isotope": "55Mn", "quadrupole_coupling_size_MHz": 31.2, "highest_NQR_line_MHz": 8.98}, "Au": {"Vzz_1e21_V_per_m2": -6.2, "asymmetry": 0.56, "Vzz_axis": "at 84° to its shortest bond (to Cl)", "isotope": "197Au", "quadrupole_coupling_size_MHz": 81.9, "highest_NQR_line_MHz": 43.1}, "Cl1": {"Vzz_1e21_V_per_m2": 26.1, "asymmetry": 0.54, "isotope": "35Cl", "quadrupole_coupling_size_MHz": 51.5, "highest_NQR_line_MHz": 27.0}, "Cl2": {"Vzz_1e21_V_per_m2": 16.6, "asymmetry": 0.44, "isotope": "35Cl", "quadrupole_coupling_size_MHz": 32.7, "highest_NQR_line_MHz": 16.9}, "Cl3": {"Vzz_1e21_V_per_m2": 15.5, "asymmetry": 0.73, "isotope": "35Cl", "quadrupole_coupling_size_MHz": 30.7, "highest_NQR_line_MHz": 16.6}, "Cl4": {"Vzz_1e21_V_per_m2": 27.1, "asymmetry": 0.39, "isotope": "35Cl", "quadrupole_coupling_size_MHz": 53.6, "highest_NQR_line_MHz": 27.5}}}, "ground_state": {"method": "r²SCAN+U", "program": "dft", "energy_above_hull_meV_per_atom": 33, "magnetic_order": "ferromagnetic", "kind_of_order_is_decided_in_this_method": false}, "notes_on_the_results": {"notes": ["By Löwdin's projections in the DFT code, Au's d orbitals hold 9.28 electrons, and dxy + dx²−y² − (dxz + dyz)/2 − dz² is −0.57, with z along the axis of Vzz. These counts move charge from anions to cations, so they compare only between sites with like neighbours, and to about 0.03 electron. A positive imbalance makes Vzz more positive, but uneven p orbitals, which aren't counted, often outweigh it.", "The gradient at Au is less sure than the known error says. Those of linear gold(I) were 11 to 38% too small, and those of square-planar gold(III) up to 1.9 mm/s off, most of all where the measured one is near zero.", "The remaining notes are on the crystal's structure and ground state.", "Started from a learned potential's guess instead, DFT relaxes the crystal into another form, with space group P-1 and 26.36 Å³ per atom, which is 6 meV per atom lower, and which the energy above the hull doesn't count.", "The magnetic order is undecided, since the lowest states are too close to rank with confidence.", "The gap depends on the order: in r²SCAN+U and on the same k-points, another state, with opposed spins and no net moment, has a gap that is 0.18 eV wider.", "The electrons with a U may settle in several states, and this is the lowest that a search found in this cell."]}, "run_times": {"this_property": ["r²SCAN+U single point with electric field gradients (12 atoms, 144 k-points, spin-polarised): 5.8 min on 4 vCPUs (Intel Xeon).", "r²SCAN+U single point (12 atoms, 144 k-points, spin-polarised): 62 s on 16 vCPUs (Intel Xeon).", "Together these used 40 vCPU-minutes."]}}